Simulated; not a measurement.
{"formula": "V5Mn4Rh", "space_group": "P4/mmm", "property": "magnetic ordering temperature, exchange couplings and magnons", "method": {"name": "r²SCAN linear response, with a classical Monte Carlo", "program": "The DFT code and UppASD 6.0.2"}, "notes": ["The spins are turned slightly, with all the electrons free to relax, and the energy is mapped on E = −Σ J e·e over pairs of unit vectors, so a positive J favours parallel spins.", "The Curie–Weiss temperature is much rougher than an ordering temperature, and can have the wrong sign where couplings compete.", "A coupling's neighbours are the number of such pairs that an atom of its first site has, on average.", "An element's sites are numbered as they come in the structure.", "The remaining notes are on the crystal's structure and ground state.", "r²SCAN can give a metal moments that are too large, or that the real one lacks, and can choose the wrong order.", "r²SCAN's large moments on V made several metals' volumes over 5% too large in our tests."], "caution": "Some of these results are doubtful; see the notes after them.", "structure": {"cell": {"a": 2.981, "c": 15.083}, "sites": [["V", "1a", 0, 0, 0], ["V", "2g", 0, 0, 0.1981], ["V", "2g", 0, 0, 0.3948], ["Mn", "2h", 0.5, 0.5, 0.0987], ["Mn", "2h", 0.5, 0.5, 0.2957], ["Rh", "1d", 0.5, 0.5, 0.5]], "relaxed_in": "r²SCAN", "starting_structure": "a calculated one from the Alexandria database"}, "values": {"curie_temperature_K": 2570, "mean_field_temperature_K": 3630, "curie_weiss_temperature_K": -5930, "model_keeps_the_order": true, "magnon_bandwidth_meV": 904, "mean_spins_with_what_they_induce_μB": {"V1": 2.39, "V2": 2.29, "V3": 1.99, "Mn1": 2.63, "Mn2": 2.65}, "chief_couplings": [{"pair": "V2–Mn2", "distance_Å": 2.57, "neighbours": 4, "spins": "opposed", "J_meV": -153.2}, {"pair": "V1–Mn1", "distance_Å": 2.58, "neighbours": 8, "spins": "opposed", "J_meV": -155.6}, {"pair": "V3–Mn2", "distance_Å": 2.58, "neighbours": 4, "spins": "opposed", "J_meV": -118.9}, {"pair": "V2–Mn1", "distance_Å": 2.59, "neighbours": 4, "spins": "opposed", "J_meV": -149.0}, {"pair": "V2–V3", "distance_Å": 2.97, "neighbours": 1, "spins": "parallel", "J_meV": -53.3}, {"pair": "Mn1–Mn2", "distance_Å": 2.97, "neighbours": 1, "spins": "parallel", "J_meV": -24.4}, {"pair": "Mn1–Mn1", "distance_Å": 2.98, "neighbours": 5, "spins": "parallel", "J_meV": -26.0}, {"pair": "V2–V2", "distance_Å": 2.98, "neighbours": 4, "spins": "parallel", "J_meV": -50.8}, {"pair": "V3–V3", "distance_Å": 5.28, "neighbours": 4, "spins": "parallel", "J_meV": 24.2}, {"pair": "V1–V1", "distance_Å": 2.98, "neighbours": 4, "spins": "parallel", "J_meV": -63.0}]}, "ground_state": {"method": "r²SCAN", "program": "dft", "energy_above_hull_meV_per_atom": 35, "magnetic_order": "ferrimagnetic"}, "notes_on_the_results": {"notes": ["Its ordering temperature is far above any that has been measured, so it is probably much too high.", "In this calculation it is a metal.", "All of one atom's couplings add up to: V1 +1020, V2 +1000, V3 +516, Mn1 +975, Mn2 +939 meV. In such a sum each counts as positive where it favours this order. The model fades them out between 12 and 24 Å, and each sum is of the faded ones, though the chief couplings are given whole. In the model, parallel spins lie 1180 meV per spin above this order, with the structure held.", "In the model this order is stable against every small turn, so no spiral, canting or other order lies lower.", "Near its ordering temperature its more weakly coupled spins have lost most of their order, which loosens the ties among the rest. So that temperature is from a second Monte Carlo, on a larger sample that is shaped for the stiffness left there. It is only an estimate, and may be the temperature at which the order spreads across one of that sample's layers. Couplings that oppose this order cancel 32% of those that favour it. The Monte Carlo's figure is sensitive to errors in that share.", "The magnons are from linear spin-wave theory without anisotropy, and long waves travel at 220 km/s. The higher magnons would be broadened by the electrons' spin flips.", "The response is on a k-mesh of 648 points, with a smearing of 0.1 eV.", "A metal's distant couplings converge slowly. In our test on 142 metals of up to 16 atoms, by the force theorem, a k-mesh 1.5 times as fine, with the couplings faded out by 36 Å, changed the mean-field temperature by a median 1%. It changed those stiffnesses and magnon speeds that we would give as values by a median 3%, and one in ten by over 14%, and it reversed the order's stability against small turns in 9 of the metals."]}, "run_times": {"this_property": ["r²SCAN single point (10 atoms, 128 k-points, spin-polarised, light settings): 18 s on 4 vCPUs (AMD EPYC).", "r²SCAN single point with exchange couplings (10 atoms, 648 k-points, spin-polarised): 9.4 min on 8 vCPUs (Intel Xeon).", "UppASD, classical Heisenberg Monte Carlo temperature scan with the model's ground state and spin waves (9 spins and 17,475 couplings per cell, supercells of some thousands of spins): 29 min on 4 vCPUs (AMD EPYC).", "UppASD, classical Heisenberg Monte Carlo temperature scan on a larger sample (a supercell of some tens of thousands of spins): 56 min on 16 vCPUs (AMD EPYC).", "Together these used 18 vCPU-hours."]}}